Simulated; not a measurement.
{"formula": "Fe5Co6Ir", "space_group": "Cmmm", "property": "magnetocrystalline anisotropy and orbital moments", "method": {"name": "r²SCAN with spin–orbit coupling, in the projected form, by second variation, summed by tetrahedra, without the spins' canting", "program": "dft", "known_error": "On 20 ferromagnetic metals in our tests, given their measured structures and orders, it had the measured easy direction for 16 and the anisotropy constant within a factor of two for 10, but another order can reverse its sign. r²SCAN has no unique form for spins that can tilt. On 60 random magnets with small cells, in the DFT code but with smearing, older PAW data and coarser k-meshes, the spin–orbit part in its multicollinear form, which we trust less, differed from the projected form's by a median of 21%, and had the other sign for 6."}, "notes": ["The anisotropy is for 0 K, and includes the dipolar energy. We haven't tested the orbital moments against measurements.", "An element's sites are numbered as they come in the structure.", "The remaining notes are on the crystal's structure and ground state.", "r²SCAN puts the magnetic metals Cr, Fe and Co too low in energy beside many of their compounds, so one that has been made can seem unstable, most of all where that element is among its competing phases.", "The magnetic orders were compared without spin–orbit coupling, which is strong on Ir, and can change which is lowest.", "r²SCAN can give a metal moments that are too large, or that the real one lacks, and can choose the wrong order."], "caution": "Some of these results are doubtful; see the notes after them.", "values": {"anisotropy_constant_MJ_per_m3": 0.022, "anisotropy_energy_meV_per_magnetic_atom": 0.0018, "hard_axis": "b", "direction_is_clear_of_the_k_point_error": false, "spin_magnetisation_T": 2.23, "orbital_moments_μB": {"spins along a": {"Fe1": 0.074, "Fe2": 0.063, "Fe3": 0.059, "Co1": 0.073, "Co2": 0.057, "Ir": 0.188}, "spins along c": {"Fe1": 0.04, "Fe2": 0.062, "Fe3": 0.076, "Co1": 0.058, "Co2": 0.062, "Ir": 0.179}}}, "structure": {"cell": {"a": 4.035, "b": 12.123, "c": 5.751}, "sites": [["Fe", "2a", 0, 0, 0], ["Fe", "4i", 0, 0.333, 0], ["Fe", "4j", 0, 0.3354, 0.5], ["Co", "4l", 0, 0.5, 0.2385], ["Co", "8n", 0, 0.1696, 0.2465], ["Ir", "2d", 0, 0, 0.5]], "relaxed_in": "r²SCAN", "starting_structure": "a calculated one from the Alexandria database"}, "ground_state": {"method": "r²SCAN", "program": "dft", "energy_above_hull_meV_per_atom": 18, "magnetic_order": "ferromagnetic"}, "notes_on_the_results": {"notes": ["Spin–orbit coupling is added to the collinear state by second variation. In r²SCAN the spin moments within atomic spheres are Fe1 3.06, Fe2 3.06, Fe3 3.13, Co1 2.01, Co2 1.98, Ir 0.82 μB. The magnetic atoms are taken to be those of Fe1, Fe2, Fe3, Co1 and Co2.", "The easiest direction comes out as a. Spins along c cost 0.0018 meV per magnetic atom more, and along b, the hardest, 0.1108. The barrier between the first two is K = 0.022 MJ/m³, to within about 0.159 from the k-points and how they are summed. K is too near its error, so which direction is easier isn't settled.", "In meV per magnetic atom, the energy along c less that along a is made of −0.0164 from spin–orbit coupling in second variation with smearing, +0.0171 from removing the smearing and +0.0010 from the dipolar fields between the atoms (without a sample's shape). Half the change in each element's spin–orbit energy is Fe −0.0030, Co +0.0168, Ir −0.0213. That splits what two elements cause together equally between them, and would add up to the first part if second order were exact. Here the shares add up to −0.0074, which is far from it, so they are at best a rough guide to which element causes the anisotropy.", "Orbital moments are means over a site's atoms, projected on orthogonalised (Löwdin) atomic orbitals, in second variation, and positive where parallel to the atom's spin.", "The anisotropy field 2|K|/M would be 0.0249 T and the hardness 0.07, but no field, magnetic hardness or energy product is given as a value, since K's sign isn't settled.", "The elements' parts nearly cancel, so second variation may be far off a self-consistent result.", "The dipolar part is summed over the spin density of the run without spin–orbit coupling. It leaves out each atom's field on itself, taking an atom to be all the points that lie nearest to it. With touching spheres as the atoms, it would be +0.0011 meV per magnetic atom, in place of +0.0010.", "In its projected form, r²SCAN sees the spin density only along the direction that is being tested, so a tilt of the spins away from that direction has no exchange field. Symmetry lets the spins cant when they lie along some of these directions. The projected form leaves out the energy of that canting, which can exceed the whole anisotropy, and reverse its sign.", "The finest k-mesh has 8,748 points. The directions' energies are summed on it by tetrahedra, which have no smearing but converge more slowly with the k-mesh. The density, the spin and orbital moments and the elements' shares have a Gaussian smearing of 0.1 eV. The PAW data and the cutoff, of 627 eV, are the defaults of the DFT code."]}, "run_times": {"this_property": ["r²SCAN single point (12 atoms, 324 k-points, spin-polarised): 89 s on 8 vCPUs (Intel Xeon).", "NumPy and SciPy, dipolar sum over the spin density: 14 s on 8 vCPUs (Intel Xeon).", "r²SCAN single point with force-theorem magnetic anisotropy, continued from the converged state, 2 runs (12 atoms, 324 k-points, spin-polarised): 13 min (2,592-point k-mesh for the non-self-consistent bands) and 31 min (8,748-point k-mesh for the non-self-consistent bands) on 8 vCPUs (Intel Xeon).", "Together these used 6.1 vCPU-hours."]}}